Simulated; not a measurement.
{"formula": "MgVRhIr", "space_group": "P4mm", "property": "plasma frequency and Fermi velocity", "method": {"name": "r²SCAN", "program": "The DFT code and BoltzTraP2 26.3.1", "known_error": "In our tests on 28 metals, its plasma frequencies missed the measured ones by 13% in the median and were mostly too high, most of all in the magnets Fe and FeSn, at 1.7 and 2.6 times the measured."}, "notes": ["BoltzTraP2 interpolated the bands from 312 irreducible k-points. The sums over the Fermi surface are at 300 K, without spin–orbit coupling. The plasma frequency is Drude's, unscreened. All electrons are taken to have one mean free path λ, which isn't calculated. Correlations that make electrons heavier are left out.", "These are the figures of the magnetic order that is given, and can change much with that order.", "The remaining notes are on the crystal's structure and ground state.", "r²SCAN can give a metal moments that are too large, or that the real one lacks, and can choose the wrong order."], "caution": "The crystal's structure or ground state is in some doubt; see the notes after the results.", "values": {"plasma_frequency_eV": 5.31, "rms_fermi_velocity_1e5_m_per_s": 5.13, "resistivity_times_mean_free_path_1e-16_ohm_m2": 9.46, "lowest_plasma_frequency_eV": 4.54, "highest_plasma_frequency_eV": 6.58, "resistivity_times_mean_free_path_along_best_axis_1e-16_ohm_m2": 6.31, "resistivity_times_mean_free_path_along_worst_axis_1e-16_ohm_m2": 12.6, "spin_polarisation_of_current_percent": -4}, "structure": {"cell": {"a": 2.915, "c": 6.735}, "sites": [["Mg", "1a", 0, 0, 0], ["V", "1a", 0, 0, 0.4986], ["Rh", "1b", 0.5, 0.5, 0.2663], ["Ir", "1b", 0.5, 0.5, 0.7283]], "relaxed_in": "r²SCAN", "starting_structure": "a calculated one from the Alexandria database"}, "ground_state": {"method": "r²SCAN", "program": "dft", "energy_above_hull_meV_per_atom": 35, "magnetic_order": "ferromagnetic", "kind_of_order_is_decided_in_this_method": false}, "notes_on_the_results": {"notes": ["The plasma frequency is 4.54 eV in the ab plane and 6.58 along c, with a root mean square of 5.31.", "The resistivity times λ is 12.6 × 10⁻¹⁶ Ω m² in the ab plane and 6.31 along c, with a harmonic mean of 9.46.", "The mean plasma frequency is 3.67 eV for the majority spin and 3.83 eV for the minority spin, which add in squares. In these sums the two spins have 0.40 and 0.19 states per eV and atom, with root-mean-square velocities of 4.30 and 6.54 × 10⁵ m/s. With one relaxation time, the current's spin polarisation is 4%, in favour of the minority spin.", "The remaining notes are on the crystal's structure and ground state.", "The magnetic order is undecided, since the lowest states are too close to rank with confidence."]}, "run_times": {"this_property": ["r²SCAN single point with band energies, 3 runs (4 atoms, 4,096 k-points, spin-polarised): from 21 s (bands at 126 k-points) to 25 s (bands at 320 k-points) on 16 vCPUs (AMD EPYC), summing to 69 s.", "BoltzTraP2, band interpolation and Boltzmann transport, 2 runs (4 atoms, 14 bands): 18 s (126 irreducible k-points) and 19 s (312 irreducible k-points) on 4 vCPUs (AMD EPYC).", "Together these used 21 vCPU-minutes."]}}